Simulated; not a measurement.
{"formula": "LaScGeO5", "space_group": "C2/c", "property": "refractive index and optical absorption", "method": {"name": "r²SCAN by independent particles, moved to HSE06's gap, without excitons, local fields, phonons or spin–orbit coupling", "program": "dft", "known_error": "In our tests on 54 crystals with direct gaps over 1.2 eV, it missed the refractive index measured below the gap by 3% on average, while Abbe numbers were about a quarter too high, and absorption near the edge was often only half the measured."}, "notes": ["r²SCAN misplaces the f levels of La, so the transitions from or to them are unreliable.", "The remaining notes are on the crystal's structure and ground state.", "The gap in r²SCAN is typically 20 to 30% too narrow, by our tests."], "structure": {"cell": {"a": 6.872, "b": 9.302, "c": 7.276, "beta": 111.63}, "sites": [["La", "4e", 0, 0.3281, 0.25], ["Sc", "4a", 0, 0, 0], ["Ge", "4e", 0, 0.6785, 0.25], ["O", "4e", 0, 0.087, 0.25], ["O", "8f", 0.1109, 0.2124, 0.6165], ["O", "8f", 0.1757, 0.4372, 0.9249]], "relaxed_in": "r²SCAN", "starting_structure": "a calculated one from the Alexandria database"}, "values": {"refractive_index_at_long_wavelengths": 1.9, "electronic_permittivity": 3.61, "refractive_index_at_589_nm": 1.93, "refractive_index_at_589_nm_by_polarisation": {"at 7° from a": 1.88, "nearly perpendicular to the ab plane": 1.94, "along b": 1.97}, "birefringence_at_long_wavelengths": 0.088, "birefringence_at_589_nm": 0.093, "abbe_number": 44, "onset_of_direct_absorption_at_1_per_μm_eV": 5.85, "onset_above_band_gap_eV": 0.17, "onset_of_direct_absorption_at_10_per_μm_eV": 6.5, "direct_absorption_at_589_nm_per_μm": 0, "efficiency_of_an_ideal_solar_cell_0.5_μm_thick_by_direct_absorption_percent": 0.0}, "ground_state": {"method": "r²SCAN", "program": "dft", "energy_above_hull_meV_per_atom": 9, "magnetic_order": "none"}, "notes_on_the_results": {"notes": ["Every transition is moved up by 1.11 eV, which makes the least direct gap 5.68 eV, as in HSE06. That is also its band gap.", "The transition across r²SCAN's least direct gap, at Γ, is weak: its Kane energy 2|p|²/m is 0.66 eV, as a mean over polarisations. The first transition at that point whose mean Kane energy is 1 eV or more lies 0.15 eV higher.", "Some polarisation reaches 1 per μm at 5.75 eV, and at 6.35 eV all of them do, a spread of 0.60 eV. The first polarisation lies perpendicular to the ab plane and the last at 14° from a, 77° apart.", "Up to 13 eV, the mean ε₂, smoothed, has peaks of 5.0 at 7.5 eV and 4.9 at 10.4 eV.", "The onsets share the error of HSE06's gap. In our tests on crystals other than halides to which it gave 4 to 6 eV, HSE06 missed 14 measured band gaps by 0.4 eV on average, nearly always too narrow, and 28 edges of absorption by as much, either way."]}, "run_times": {"this_property": ["HSE06 single point with band energies (16 atoms, 24 k-points, bands at 3 k-points): 16 s on 16 vCPUs (AMD EPYC).", "r²SCAN single point with independent-particle optics, 2 runs (16 atoms, 84 k-points): 28 s (1 k-point for the optics, 65 empty bands) and 7.1 min (82 empty bands) on 4 vCPUs (AMD EPYC).", "Together these used 34 vCPU-minutes."]}}